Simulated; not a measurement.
{"formula": "ZrSnSe3", "space_group": "C2/m", "property": "refractive index and optical absorption", "method": {"name": "r²SCAN+rVV10 by independent particles, moved to HSE06's gap, without excitons, local fields, phonons or spin–orbit coupling", "program": "dft", "known_error": "In our tests on 54 crystals with direct gaps over 1.2 eV, it missed the refractive index measured below the gap by 3% on average, while Abbe numbers were about a quarter too high, and absorption near the edge was often only half the measured."}, "notes": ["The onsets share the error of HSE06's gap. In our tests on 150 semiconductors to which it gave 1 to 4 eV, HSE06 missed the measured gap by 0.3 eV on average, and was up to about 1 eV too narrow in ionic ones.", "Coordinates of k are in the reciprocal axes of the conventional cell."], "caution": "The crystal's structure or ground state is in some doubt; see the notes after the results.", "values": {"refractive_index_at_long_wavelengths": 3.21, "electronic_permittivity": 10.3, "refractive_index_at_589_nm": 4.26, "refractive_index_at_589_nm_by_polarisation": {"at 11° from a": 3.75, "at 44° from c": 4.39, "along b": 4.6}, "birefringence_at_long_wavelengths": 0.229, "birefringence_at_589_nm": 0.849, "abbe_number": null, "onset_of_direct_absorption_at_1_per_μm_eV": 1.22, "onset_above_band_gap_eV": 0.08, "onset_of_direct_absorption_at_10_per_μm_eV": 2.0, "direct_absorption_at_589_nm_per_μm": 18, "efficiency_of_an_ideal_solar_cell_0.5_μm_thick_by_direct_absorption_percent": 29.8}, "structure": {"cell": {"a": 17.566, "b": 3.862, "c": 10.087, "beta": 122.13}, "sites": [["Zr", "4i", 0.1663, 0, 0.3127], ["Sn", "4i", 0.3691, 0, 0.1746], ["Se", "4i", 0.1737, 0, 0.0424], ["Se", "4i", 0.2036, 0, 0.6033], ["Se", "4i", 0.4517, 0, 0.7917]], "relaxed_in": "r²SCAN+rVV10", "starting_structure": "a calculated one from the Alexandria database"}, "ground_state": {"method": "r²SCAN+rVV10", "program": "dft", "energy_above_hull_meV_per_atom": 84, "magnetic_order": "none"}, "notes_on_the_results": {"notes": ["Every transition is moved up by 0.34 eV, which makes the least direct gap 1.18 eV, as in HSE06. The band gap in HSE06 is 1.14 eV, and without phonons nothing is absorbed between the two.", "The transition across r²SCAN+rVV10's least direct gap, at a point near k = (0.67, 0, −0.5), is weak: its Kane energy 2|p|²/m is 0.61 eV, as a mean over polarisations. The first transition at that point whose mean Kane energy is 1 eV or more lies 1.13 eV higher.", "Some polarisation reaches 1 per μm at 1.18 eV, and at 1.76 eV all of them do, a spread of 0.57 eV. The first polarisation lies along a and the last along b, 90° apart.", "Up to 8 eV, the mean ε₂, smoothed by 0.1 eV, has peaks of 12 at 2.5 eV, 10 at 3.6 eV and 11 at 5.3 eV.", "Light of 589 nm lies above the direct gap, so the index there is the real part of a complex one, which we haven't tested and which can change fast with the wavelength. The mean index doesn't rise from 656 nm to 486, where it is 3.94 and 3.43, so it has no Abbe number.", "Sunlight (AM1.5G) offers 43.1 mA/cm² above the band gap of 1.14 eV, of which a film 500 nm thick on a mirror, with no reflection at its front, absorbs 38.5. With only the radiative loss of a perfect absorber with that gap, a film's efficiency would be 29.8%.", "The remaining notes are on the crystal's structure and ground state.", "The crystal lies 84 meV per atom above another structure of this formula, one built by analogy with a form of ZrSnS₃, in space group Pnma.", "At its size, the gap in r²SCAN+rVV10 is typically 20 to 40% too narrow, by our tests, and can be under half the real one."]}, "run_times": {"this_property": ["HSE06 single point with band energies (10 atoms, 81 k-points, bands at 8 k-points): 31 s on 16 vCPUs (AMD EPYC).", "r²SCAN+rVV10 single point with independent-particle optics (10 atoms, 120 k-points, 136 bands, k·p interpolation between the k-points): 1.7 min on 4 vCPUs (AMD EPYC).", "r²SCAN+rVV10 single point with independent-particle optics (10 atoms, 120 k-points, 1 k-point for the optics, 27 empty bands): 52 s on 4 vCPUs (AMD EPYC).", "Together these used 19 vCPU-minutes."]}}